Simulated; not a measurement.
{"formula": "Sc2ZrAl", "space_group": "P4/mmm", "property": "relaxed structure and formation energy", "method": {"name": "r²SCAN", "program": "dft", "known_error": "On alloys and other crystals with few anions or none in our tests, it missed measured formation enthalpies by 0.05 eV per atom and volumes by 1.5% on average. Its competing phases and elements may have used any of our builds. Put on one zero, their energies agreed within 0.13 meV per atom in nine of ten, but about one magnetic run in fifty ended in another state."}, "notes": ["A learned potential took the relaxation's first steps, and DFT finished it. No distortion of lower symmetry was looked for, except any that an order of spins or orbitals brings, so the crystal may be unstable against one.", "The hull is built from a list of measured and predicted phases of these elements, in the same method. Most of those were relaxed by a learned potential and then loosely by DFT, which in a few left the potential's cell as it was.", "In our tests the cohesive energies of 22 transition metals missed by 0.4 eV per atom on average, and a compound carries its elements' errors in proportion.", "The states at the Fermi level are averaged over about 0.1 eV.", "The formation energy is relative to hcp Sc (ferromagnetic in r²SCAN, unlike the real metal; the moments lower that metal by about 40 meV per Sc atom), ω-Zr (lower in r²SCAN than its usual form) and fcc Al.", "Our list of phases has no other structure of this formula, so none was compared."], "values": {"formation_energy_eV_per_atom": -0.242, "energy_above_hull_meV_per_atom": 58, "cohesive_energy_eV_per_atom": 4.58, "band_gap_eV": 0.0, "states_at_fermi_level_per_eV_per_atom": 0.8, "unenhanced_sommerfeld_coefficient_mJ_per_K2_per_mol_of_atoms": 1.88, "density_g_per_cm3": 3.98, "volume_Å3_per_atom": 21.72, "magnetic_order": "none", "dimensions_of_bonding": 3, "is_polar": false, "nearest_neighbours_Å": {"Sc–Al": 2.96, "Sc–Zr": 3.2}, "neighbours": {"Sc": "4 Al at 2.96 Å, 4 Zr at 3.20 Å and 4 Sc at 3.27 Å", "Zr": "8 Sc at 3.20 Å and 4 Zr at 3.27 Å [cuboctahedron]", "Al": "8 Sc at 2.96 Å and 4 Al at 3.27 Å [distorted cuboctahedron]"}, "lowest_mixture_of_other_formulas": [{"formula": "Sc3Al", "space_group": "P6_3/mmc", "share_of_atoms": 0.667, "formation_energy_eV_per_atom": -0.295, "structure_is_from": "the Materials Project"}, {"formula": "Zr3Al", "space_group": "Pm-3m", "share_of_atoms": 0.333, "formation_energy_eV_per_atom": -0.309, "structure_is_from": "the Materials Project"}], "energy_above_that_mixture_meV_per_atom": 58}, "structure": {"cell": {"a": 3.273, "c": 8.109}, "sites": [["Sc", "2g", 0, 0, 0.2717], ["Zr", "1c", 0.5, 0.5, 0], ["Al", "1d", 0.5, 0.5, 0.5]], "relaxed_in": "r²SCAN", "before_relaxation": {"source": "a calculated one from the Alexandria database", "space_group": "P4/mmm", "cell": {"a": 3.253, "c": 8.163}, "sites": [["Sc", "2g", 0, 0, 0.2705], ["Zr", "1c", 0.5, 0.5, 0], ["Al", "1d", 0.5, 0.5, 0.5]]}}, "notes_on_the_results": {"notes": ["No lower state came from starting with parallel or opposed spins. The first, coarse run had moments, which died in the relaxation."]}, "run_times": {"relaxation_and_ground_state": ["The learned potential PET-MAD, first guess at the structure, which DFT may not use (4 atoms): 16 s on 4 vCPUs (AMD EPYC).", "r²SCAN single point, 11 runs: from 6 s (4 atoms, 384 k-points, light settings) to 37 s (8 atoms, 256 k-points, spin-polarised, light settings) on 4 vCPUs (Intel Xeon), summing to 2.5 min.", "r²SCAN relaxation, 2 runs (4 atoms, 432 k-points, spin-polarised, 6 steps): 24 to 28 s each on 4 vCPUs (Intel Xeon).", "r²SCAN relaxation (4 atoms, 2,400 k-points, 4 steps): 7 s on 16 vCPUs (AMD EPYC).", "r²SCAN single point with band energies (4 atoms, 486 k-points, bands at 243 k-points): 16 s on 4 vCPUs (Intel Xeon).", "Together these used 17 vCPU-minutes."]}}